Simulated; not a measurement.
{"material": "amorphous Sb₁₅Te₈₅", "family": "selector and phase-change alloys", "design": {"base": "Te", "second": "Sb", "second_percent": 15, "third": null, "third_percent": 0, "fourth": null, "fourth_percent": 0}, "nominal_atomic_percent": {"Sb": 15.0, "Te": 85.0}, "method": "One cell of this glass, which learned potentials quenched from the melt and DFT then relaxed. One cell's values scatter about the glass's. The melts were cooled under a load, which was chosen to bring six trial glasses near their measured densities. So fast a quench leaves more disorder than a real glass has, and the composition may really crystallise or unmix. VASP then calculated the cells in r²SCAN+rVV10 at one k-point, without spin. A cell counts as relaxed if no force is over 0.15 eV/Å. A learned potential proposes how the ions follow a strain or a field, and directions in which it slides are pinned. That can leave one cell's modulus a fifth too high. The moduli are Voigt's averages, an upper bound. Neighbours are counted within 0.4 Å of the sum of their covalent radii but not across four-membered rings, and their means are over the atoms. The mean bond length averages each kind of bond's median. The formation energy is from the elements' crystals and molecules, whose runs had their own cutoff and k-meshes, with no correction. The electrons' responses are plain r²SCAN's. The spectrum is of independent electrons on a finer mesh, with the empty bands raised by HSE06's shift. Tauc's line is fitted where α is 100,000 to 400,000 per cm. The index is at 1550 nm, from that spectrum alone. The index leaves out the defects' absorption, below the Tauc gap or under 0.25 eV in r²SCAN. A nearly gapless cell's index can be a fifth from the others'.", "check_against_measurements": {"summary": "Against measurements on chalcogenide films and glasses, this method's mean error, and its root-mean-square error in a change, were: density 3% low and 4% (32 cases, and 1 with no value); Young's modulus 14% low and 20% (32 cases); index 7% high and 11% (18 cases); dielectric constant κ 4% high and 24% (8 cases, and 2 with no value); Tauc gap 22% low and 29% (27 cases). Over amorphous materials of all sorts, they were 1% high and 2% for 50 bond lengths, and 1% high and 13% for 53 coordination numbers. Between like materials the Tauc gap did no better than predicting no change. There were too few cases to judge dielectric constant κ. No formation energy or thermal conductivity was compared.", "properties": {"density": {"bar": "met", "least_change_taken_as_resolved": "10%"}, "Young's modulus": {"bar": "missed, with an error in a change of 20%, against a bar of 13% and 44% for predicting no change", "least_change_taken_as_resolved": "22%"}, "refractive index": {"bar": "missed, with an error in a change of 11%, against a bar of 3.5% and 22% for predicting no change", "least_change_taken_as_resolved": "13%"}, "mean bond length": {"bar": "missed, with an error in a change of 2.7% among films, against a bar of 2% and 22% for predicting no change", "least_change_taken_as_resolved": "4%"}, "mean coordination number": {"bar": "missed, with an error in a change of 13% (15% among films), against a bar of 10% and 69% for predicting no change", "least_change_taken_as_resolved": "17%"}}, "failed": {"Tauc gap, between like materials": "an error in a change of 29%, against a bar of 9% and 24% for predicting no change"}}, "atoms_in_the_cell": {"Sb": 16, "Te": 87}, "density_g_per_cm3": 5.791, "youngs_modulus_gpa": 17.4, "mean_coordination": 2.388, "mean_bond_length_angstrom": 2.865, "formation_energy_ev_per_atom": 0.088, "bulk_modulus_gpa": 19.091, "shear_modulus_gpa": 6.453, "failures": [], "structure_from_the_learned_potential": {"cubic_cell_side_angstrom": 15.251, "positions_angstrom": {"Sb": [[4.943, 14.303, 7.983], [1.402, 7.823, 11.292], [7.519, 13.943, 0.734], [14.033, 1.182, 10.68], [9.345, 13.249, 4.011], [12.771, 8.695, 10.583], [3.578, 10.418, 6.561], [7.991, 8.563, 10.265], [5.225, 11.666, 11.349], [5.072, 8.017, 13.61], [10.982, 10.831, 7.313], [0.249, 10.445, 8.058], [1.299, 6.962, 1.417], [13.316, 4.223, 0.095], [15.204, 10.296, 0.288], [13.441, 8.24, 4.088]], "Te": [[10.149, 2.753, 8.408], [15.134, 1.57, 4.158], [14.137, 6.386, 11.662], [13.955, 5.341, 3.951], [13.313, 8.737, 7.467], [9.134, 13.576, 10.188], [7.219, 5.703, 10.139], [1.498, 13.818, 14.162], [8.786, 12.765, 6.739], [11.33, 11.493, 1.049], [1.106, 10.724, 5.2], [10.441, 14.157, 0.92], [13.25, 8.423, 1.199], [4.814, 8.528, 4.852], [7.823, 5.897, 4.327], [12.278, 4.015, 9.641], [14.684, 1.006, 7.938], [10.624, 8.084, 4.054], [6.328, 3.056, 7.247], [13.956, 13.371, 13.876], [1.697, 13.636, 1.732], [12.969, 0.799, 2.514], [11.113, 11.337, 13.394], [0.958, 1.82, 14.201], [4.233, 5.173, 13.365], [7.747, 0.578, 7.098], [2.268, 13.884, 5.004], [2.595, 12.68, 11.117], [3.709, 5.212, 7.308], [1.165, 6.627, 4.408], [10.287, 6.772, 10.084], [6.13, 11.808, 8.664], [11.08, 5.291, 13.941], [4.807, 12.724, 5.135], [0.547, 4.669, 13.958], [13.073, 12.832, 7.882], [8.585, 8.661, 0.114], [10.275, 14.618, 12.537], [2.043, 8.439, 14.044], [6.311, 3.548, 4.482], [0.086, 6.02, 7.747], [11.829, 0.462, 5.294], [8.447, 8.956, 7.16], [6.926, 4.863, 0.209], [7.329, 2.367, 13.857], [11.886, 8.672, 13.337], [2.012, 2.203, 8.205], [10.435, 2.658, 12.933], [15.174, 10.24, 11.235], [9.199, 5.421, 1.884], [7.448, 1.375, 9.974], [2.106, 9.634, 2.015], [14.032, 13.593, 11.084], [3.547, 4.837, 4.569], [5.827, 7.509, 1.289], [5.142, 10.963, 14.718], [7.423, 14.279, 13.179], [11.743, 10.904, 4.367], [10.338, 6.905, 7.222], [4.497, 5.116, 10.561], [1.258, 2.898, 2.17], [3.722, 5.538, 1.362], [11.102, 3.024, 2.366], [7.925, 11.084, 14.074], [13.018, 4.632, 6.911], [5.832, 7.161, 7.025], [4.714, 14.335, 14.532], [7.976, 7.194, 12.965], [10.318, 10.984, 10.287], [5.254, 11.602, 2.434], [13.575, 13.155, 5.137], [7.292, 15.222, 4.034], [7.681, 1.407, 1.422], [11.533, 0.219, 8.258], [3.759, 1.561, 2.275], [4.993, 0.184, 10.573], [7.812, 10.908, 3.181], [10.468, 3.08, 5.171], [3.389, 1.253, 5.039], [2.133, 8.349, 8.198], [14.314, 12.63, 1.867], [4.687, 8.95, 10.788], [1.529, 1.506, 11.436], [0.847, 4.255, 9.801], [4.482, 1.891, 14.129], [2.275, 13.212, 8.423], [12.952, 1.754, 14.006]]}}, "structure_relaxed_by_dft": {"cubic_cell_side_angstrom": 15.525, "positions_angstrom": {"Sb": [[5.005, 14.32, 8.545], [1.081, 8.027, 11.559], [7.83, 14.043, 0.918], [14.412, 1.175, 10.544], [9.538, 13.466, 4.413], [12.72, 8.942, 10.776], [3.504, 10.67, 6.796], [8.2, 8.368, 10.631], [5.353, 11.422, 11.8], [5.125, 7.996, 13.659], [10.777, 11.126, 7.64], [0.076, 10.763, 8.117], [1.28, 7.233, 1.289], [13.627, 4.081, 15.457], [15.398, 10.62, 0.419], [13.616, 8.029, 4.026]], "Te": [[10.01, 2.839, 8.458], [0.303, 1.492, 3.908], [14.119, 6.686, 11.993], [14.242, 5.186, 3.605], [13.282, 9.208, 7.614], [9.603, 14.102, 10.293], [7.632, 5.547, 10.484], [1.671, 14.268, 14.228], [8.531, 12.924, 7.082], [11.691, 11.687, 1.551], [1.172, 10.966, 5.244], [10.679, 14.328, 1.464], [13.419, 8.701, 1.234], [5.023, 8.902, 5.154], [8.023, 6.043, 4.402], [12.333, 4.0, 9.493], [15.372, 0.676, 7.887], [10.817, 8.022, 4.305], [6.186, 3.189, 7.123], [14.347, 13.773, 13.978], [1.935, 13.784, 1.465], [13.487, 1.038, 2.358], [11.225, 11.779, 14.068], [1.094, 2.017, 14.304], [4.268, 5.311, 13.327], [7.657, 0.766, 7.34], [2.333, 14.145, 4.918], [2.617, 12.126, 11.569], [3.541, 5.392, 7.195], [1.074, 6.656, 4.256], [10.635, 6.7, 10.278], [6.305, 11.868, 9.167], [11.38, 5.533, 14.404], [4.791, 13.024, 5.557], [0.495, 4.82, 14.062], [13.024, 13.209, 7.898], [8.625, 8.785, 0.115], [10.459, 15.21, 12.642], [2.121, 8.841, 14.126], [6.347, 3.75, 4.436], [0.017, 6.061, 7.752], [11.975, 0.496, 5.274], [8.579, 8.954, 7.467], [7.011, 4.887, 0.391], [7.4, 2.278, 14.481], [11.942, 9.197, 13.595], [1.99, 2.565, 7.875], [10.639, 3.268, 12.916], [15.198, 10.465, 11.215], [9.27, 5.513, 1.907], [7.495, 1.469, 10.123], [2.12, 9.879, 1.986], [14.3, 13.919, 11.227], [3.504, 5.079, 4.475], [5.916, 7.771, 1.15], [5.259, 11.187, 15.442], [7.74, 14.566, 13.631], [12.298, 11.027, 4.532], [10.64, 7.097, 7.314], [4.863, 5.118, 10.622], [1.636, 2.867, 1.857], [3.708, 5.871, 1.147], [11.594, 3.2, 2.474], [8.239, 11.398, 14.501], [13.198, 4.707, 6.883], [5.85, 7.228, 7.151], [4.951, 14.061, 14.91], [8.108, 7.161, 13.342], [10.692, 11.417, 10.502], [5.563, 11.704, 2.773], [13.822, 13.357, 5.22], [7.339, 15.236, 4.273], [7.728, 1.227, 1.815], [11.414, 0.29, 8.121], [4.202, 1.651, 2.038], [5.093, 0.267, 10.971], [8.143, 11.028, 3.393], [10.675, 3.023, 5.18], [3.368, 1.228, 5.078], [1.904, 8.622, 8.386], [14.75, 13.044, 1.823], [4.969, 8.753, 10.831], [1.536, 1.584, 11.517], [0.83, 4.27, 9.829], [4.688, 1.673, 14.626], [2.342, 13.395, 9.126], [12.891, 1.854, 13.828]]}}, "run_times": ["melt and quench on a learned NEP in LAMMPS, and an anneal on PET-MAD-S 1.6, 6 runs (97 to 104 atoms): 922 to 1,337 s each on 4 vCPUs (AMD EPYC).", "r²SCAN+rVV10 relaxation in VASP, 6 runs (97 to 104 atoms): 997 to 3,115 s each on 16 vCPUs (AMD EPYC, Intel Xeon).", "a step, with no result, 4 runs: 71 to 146 s each on 16 vCPUs (AMD EPYC, Intel Xeon).", "r²SCAN+rVV10 elastic constants in VASP, 6 runs (97 to 104 atoms): 1,049 to 1,751 s each on 16 vCPUs (AMD EPYC, Intel Xeon).", "HSE06 levels in VASP, 4 runs (97 to 104 atoms): 245 to 904 s each on 16 vCPUs (AMD EPYC, Intel Xeon).", "r²SCAN optical spectrum in VASP, 4 runs (97 to 104 atoms): 488 to 886 s each on 16 vCPUs (AMD EPYC, Intel Xeon)."]}